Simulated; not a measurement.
{"conductor": "NiSi2 (fluorite)", "boundary": "Σ59 (553)[1-10] symmetric tilt boundary", "disorientation_deg": 46.0, "series": ["The resistance of grain boundaries in NiSi2 (fluorite): symmetric tilt about [1-10]", "The resistance of the Σ59 (553)[1-10] symmetric tilt boundary in cubic conductors"], "method": "Landauer transmission at zero bias between two semi-infinite perfect crystals, from plane-wave PAW DFT in our DFT code, in r²SCAN, PBEsol and LAK (the meta-GGA of Lebeda, Aschebrock and Kümmel), all on one structure. The junction's potential comes from a slab of 231 atoms, with about 15 Å or more of each crystal, k-points that span 57 Å or more, Fermi–Dirac occupations at 300 K and no search for lower electronic states. Each crystal's potential comes from a bulk run of its own. The plane waves fade out smoothly around 480 eV in r²SCAN, 360 eV in PBEsol and 570 eV in LAK. The conductance per area, G, is averaged over the electrons' energies at 300 K, with the atoms at rest, and is summed over 583 inequivalent k-points in r²SCAN, which the program refined. With G₁ and G₂ the perfect crystals' ballistic conductances, the specific resistance is 1/G − (1/G₁ + 1/G₂)/2, a formula that takes the arriving electrons' directions to be randomised. 1 fΩ m² is 10⁻¹⁵ Ω m². In r²SCAN, PBEsol and LAK we left out the program's second self-consistent run, at 300 K and on refined k-points.", "structure_found_by": "The clean boundary is flat, ordered and at 0 K. 1,661 trials on interatomic potentials, ranked by the learned potential PET-MAD, proposed its forms, at the crystal's own composition. r²SCAN relaxed the best in a periodic bicrystal, whose boundaries are about 12 Å apart, and this is the lowest that ended soundly, or the simplest that ties with it. It was then set between two perfect crystals at r²SCAN's lattice, which were held at the offset of that bicrystal's grains, and r²SCAN relaxed the 24 Å between them again, in a slab with about 7 Å or more of each.", "tests": "On 15 ordered grain boundaries in 11 conductors, 25 Å of each crystal in the slab changed the resistance by at most 0.5%. Relaxing a region about 10 Å thicker around each of those boundaries changed its resistance by at most 2%. As a second code, SIESTA with TBtrans repeated 200 of our smaller ordered boundaries in PBEsol, on the same structures and by the same formula. Of those, 95 had a guest, and 183 were drawn at random. It gave no result on 2 more. Our DFT code's whole resistance differed from SIESTA's by a median 1.3%, and by at most 20%.", "lab_check": "We found no usable measurement of the resistance of a boundary or fault in such a compound. On elemental metals' clean boundaries this method missed its lab check, as in earlier studies, since real polycrystals resisted up to several times as much.", "results": {"r²SCAN": {"specific_resistance_fOhm_m2": 3.49, "conductance_per_fOhm_m2": 0.1904, "perfect_crystal's_ballistic_conductance_per_fOhm_m2": 0.566, "percent_of_channels_reflected": 66.4, "program's_estimate_of_the_k_sum's_error_in_the_conductance_percent": 0.8}, "PBEsol": {"specific_resistance_fOhm_m2": 2.99, "conductance_per_fOhm_m2": 0.2155, "perfect_crystal's_ballistic_conductance_per_fOhm_m2": 0.605, "percent_of_channels_reflected": 64.4, "program's_estimate_of_the_k_sum's_error_in_the_conductance_percent": 0.7}, "LAK": {"specific_resistance_fOhm_m2": 3.87, "conductance_per_fOhm_m2": 0.1754, "perfect_crystal's_ballistic_conductance_per_fOhm_m2": 0.545, "percent_of_channels_reflected": 67.8, "program's_estimate_of_the_k_sum's_error_in_the_conductance_percent": 0.8}}, "range_across_methods_as_percent_of_their_mean": 25.6, "resistivity_that_one_such_boundary_across_a_line_every_10_nm_would_add_uOhm_cm": {"r²SCAN": 34.9, "PBEsol": 29.9, "LAK": 38.7}, "copper_calculated_likewise": {"boundary": "Σ5 (210)[001] symmetric tilt boundary", "specific_resistance_fOhm_m2": {"r²SCAN": 0.142, "PBEsol": 0.14, "LAK": 0.146}, "this_boundary's_over_that": {"r²SCAN": 25, "PBEsol": 21, "LAK": 27}}, "the_boundary": {"about": "In r²SCAN, for the clean boundary in the periodic bicrystal. A bond joins unlike atoms within 2.92 Å. An atom is disturbed if its neighbours lie, as a root mean square, over a tenth of the shortest bond from their places in either grain.", "lattice_constants_A": [5.386, 5.386, 5.386], "energy_J_m2": 0.879, "excess_volume_A3_per_A2": 0.44, "repeat's_area_A2": 55.7, "the_boundary's_plane_is": "no mirror or glide plane", "disturbed_atoms_per_nm2": 52.1, "net_bonds_missing_per_nm2": 12.6, "shortest_distances_A": {"bicrystal": {"Ni–Ni": 2.92, "Ni–Si": 2.22, "Si–Si": 2.24}, "bulk": {"Ni–Ni": 3.81, "Ni–Si": 2.33, "Si–Si": 2.69}}}, "its_electrons": {"method": "r²SCAN", "percent_reflected_at_0.15_eV_below_the_Fermi_level_at_it_and_0.15_eV_above": [66, 67, 67]}, "structure": {"repeat_in_the_plane_A": [[3.8085, 0.0, 0.0], [1.9043, 14.627, 0.0]], "lower_crystal": {"fills_the_heights_below_A": 0.162, "vectors_A": [[-3.8085, 0.0, 0.0], [1.9043, -14.627, 0.0], [-1.9043, 3.2229, 0.7012]], "atoms_A": [["Ni", 0.952, 7.057, 5.859], ["Si", 0.952, 6.561, 8.138], ["Si", 0.952, 5.57, 12.696]]}, "atoms_between_A": [["Ni", 4.761, 10.519, 0.269], ["Si", 2.856, 0.36, 0.421], ["Si", 2.856, 9.276, 0.8], ["Ni", 2.856, 13.745, 0.955], ["Si", 0.952, 3.596, 1.126], ["Si", 4.761, 12.502, 1.494], ["Ni", 2.856, 2.354, 1.639], ["Si", 2.856, 6.816, 1.829], ["Si", 0.952, 1.113, 2.16], ["Ni", 0.952, 5.585, 2.363], ["Si", 4.761, 10.02, 2.554], ["Si", 2.856, 4.346, 2.864], ["Ni", 2.856, 8.769, 3.093], ["Si", 2.856, 13.247, 3.232], ["Si", 4.761, 7.546, 3.645], ["Ni", 4.761, 12.005, 3.785], ["Si", 2.856, 1.871, 3.908], ["Si", 2.856, 10.755, 4.31], ["Ni", 0.952, 0.628, 4.429], ["Si", 0.952, 5.115, 4.653], ["Si", 4.761, 14.012, 4.954], ["Ni", 2.856, 3.867, 5.125], ["Si", 2.856, 8.283, 5.392], ["Si", 0.952, 2.63, 5.62], ["Ni", 0.952, 7.064, 5.976], ["Si", 4.761, 11.491, 6.062], ["Si", 2.856, 5.816, 6.434], ["Ni", 2.856, 10.249, 6.587], ["Si", 0.952, 0.119, 6.691], ["Si", 4.761, 9.054, 7.227], ["Ni", 4.761, 13.517, 7.222], ["Si", 2.856, 3.384, 7.398], ["Si", 2.856, 12.254, 7.753], ["Ni", 0.952, 2.142, 7.864], ["Si", 0.952, 6.608, 8.297], ["Si", 2.856, 0.901, 8.357], ["Ni", 2.856, 5.299, 8.709], ["Si", 2.856, 9.766, 8.954], ["Si", 0.952, 4.075, 9.194], ["Ni", 4.761, 8.597, 9.529], ["Si", 4.761, 12.952, 9.513], ["Ni", 2.856, 11.751, 9.954], ["Si", 2.856, 7.331, 9.971], ["Si", 0.952, 1.624, 10.119], ["Ni", 2.856, 0.433, 10.555], ["Si", 4.761, 10.657, 10.863], ["Si", 2.856, 13.77, 10.936], ["Si", 2.856, 4.83, 11.027], ["Ni", 0.952, 3.535, 11.451], ["Si", 2.856, 2.342, 11.826], ["Ni", 2.856, 6.81, 12.147], ["Si", 4.761, 8.131, 12.22], ["Si", 0.952, 5.531, 12.631], ["Si", 2.856, 14.195, 13.13], ["Si", 4.761, 11.025, 13.344], ["Ni", 2.856, 0.814, 13.453], ["Si", 0.952, 2.157, 13.642], ["Ni", 2.856, 12.179, 14.169], ["Si", 2.856, 7.733, 14.191], ["Si", 4.761, 13.396, 14.575], ["Ni", 4.761, 9.011, 14.589], ["Si", 0.952, 4.756, 14.89], ["Si", 2.856, 10.183, 15.137], ["Si", 2.856, 1.382, 15.617], ["Ni", 2.856, 5.893, 15.621], ["Ni", 0.952, 2.665, 15.979], ["Si", 0.952, 7.098, 15.944], ["Si", 2.856, 12.752, 16.344], ["Si", 2.856, 3.874, 16.588], ["Ni", 4.761, 14.026, 16.85], ["Si", 4.761, 9.528, 16.891], ["Si", 0.952, 0.667, 17.284], ["Ni", 2.856, 10.738, 17.494], ["Si", 2.856, 6.358, 17.79], ["Si", 4.761, 12.003, 18.014], ["Si", 0.952, 3.117, 18.317], ["Ni", 4.761, 7.615, 18.252], ["Si", 2.856, 8.817, 18.767], ["Ni", 2.856, 4.318, 18.916], ["Si", 4.761, 14.518, 19.1], ["Si", 0.952, 5.583, 19.424], ["Ni", 0.952, 1.146, 19.574], ["Si", 2.856, 11.262, 19.778], ["Si", 2.856, 2.36, 20.147], ["Ni", 4.761, 12.508, 20.292], ["Si", 4.761, 8.083, 20.52], ["Si", 2.856, 13.77, 20.812], ["Ni", 2.856, 9.31, 21.05], ["Si", 2.856, 4.816, 21.196], ["Si", 4.761, 10.55, 21.557], ["Ni", 0.952, 6.071, 21.697], ["Si", 0.952, 1.619, 21.874], ["Si", 2.856, 7.314, 22.246], ["Ni", 2.856, 2.842, 22.436], ["Si", 4.761, 13.014, 22.581], ["Si", 0.952, 4.092, 22.95], ["Ni", 2.856, 14.256, 23.099], ["Si", 2.856, 9.803, 23.313], ["Si", 2.856, 0.864, 23.654], ["Ni", 4.761, 11.041, 23.832], ["Si", 0.952, 6.573, 23.99], ["Si", 2.856, 12.283, 24.352], ["Ni", 2.856, 7.812, 24.522]], "upper_crystal": {"fills_the_heights_above_A": 24.616, "vectors_A": [[3.8085, 0.0, 0.0], [-1.9043, 14.627, 0.0], [1.9043, -3.2229, 0.7012]], "atoms_A": [["Ni", 4.761, 7.57, 18.217], ["Si", 4.761, 8.066, 20.496], ["Si", 4.761, 9.057, 25.054]]}}, "run_times": ["r²SCAN relaxation between two leads, in our DFT code (163 atoms): 167 s on 32 vCPUs (AMD EPYC).", "r²SCAN transmission in our DFT code (231 atoms): 6,006 s on 32 vCPUs (Intel Xeon).", "PBEsol transmission in our DFT code (231 atoms): 6,468 s on 32 vCPUs (Intel Xeon).", "LAK transmission in our DFT code, in which at least one calculation stopped for want of memory (231 atoms): 414 s on 32 vCPUs (AMD EPYC).", "LAK transmission in our DFT code (231 atoms): 303 s on one H100."]}